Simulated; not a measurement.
{"formula": "ZnAl2S4", "space_group": "Fd-3m", "property": "point defect", "of": {"defect": "interstitial Al"}, "method": {"name": "HSE06 supercell at one k-point, with the atoms held where r²SCAN left them after a search in PBEsol, and corrected for its size", "program": "VASP 6.6.1, with our DFT code for the band gap and the permittivities, and pydefect 0.10.1 for the correction", "known_error": "This sort of defect wasn't checked systematically, but donors' levels deeper than 0.1 eV were 0.3 eV from measured ones on average, and anion vacancies' 0.5 eV."}, "notes": ["Each charge's spin was chosen in PBEsol, at a k-point that splits degenerate levels, so a higher one may be the true one. Only its likeliest places were calculated, so a lower one may have been missed. Only the nearest neighbours are listed, so longer bonds may be left out.", "The remaining notes are on the crystal's structure and ground state.", "The gap in r²SCAN is typically 20 to 30% too narrow, by our tests."], "caution": "Some of these results are doubtful; see the notes after them.", "structure": {"origin_choice": 2, "cell": {"a": 10.017}, "sites": [["Zn", "8a", 0.125, 0.125, 0.125], ["Al", "16d", 0.5, 0.5, 0.5], ["S", "32e", 0.2593, 0.2593, 0.2593]], "relaxed_in": "r²SCAN", "starting_structure": "a measured one from the Crystallography Open Database"}, "values": {"host_band_gap_eV": 3.43, "stable_charges": null, "transition_levels": [{"charges": "+3/+2", "above_valence_band_eV": null, "below_conduction_band_eV": null}, {"charges": "+2/+1", "above_valence_band_eV": null, "below_conduction_band_eV": null}, {"charges": "+1/0", "above_valence_band_eV": null, "below_conduction_band_eV": null}, {"charges": "0/-1", "above_valence_band_eV": 3.06, "below_conduction_band_eV": 0.37}]}, "ground_state": {"method": "r²SCAN", "program": "our DFT code", "energy_above_hull_meV_per_atom": 0, "magnetic_order": "none"}, "notes_on_the_results": {"notes": ["Charges from +3 to −1 were calculated, in a supercell of 56 atoms whose images lie 10.0 Å apart. There, at one mean-value k-point, away from Γ, VASP relaxed 15 defect structures with PBEsol, and then, with r²SCAN, the best at each charge that the defect held. A relaxation stops, often at its first step in the second functional, once it is predicted to gain under 4 meV more in the first or 8 meV in the second, and that gain is counted. One that runs out of steps may have up to 50 meV left. The size correction (after Kumagai and Oba) uses a static permittivity of 10.6.", "VASP then ran HSE06 on five of the defect's structures and on the perfect cell, with the atoms held. Those are the states that were stable in r²SCAN or might become so, and the hybrid hasn't tested any other charge. The valence-band top is the perfect cell's highest level, moved by r²SCAN's step from its k-point to the true top, and the gap of 3.4 eV is HSE06's by our DFT code.", "The study in r²SCAN has these doubts. A separate search, for the crystal's doping limits, found this defect lower, with a formation energy at the valence-band top of −1.11 eV at a charge of +2. So which charges are stable isn't settled, nor is any level or energy that this undercuts. The hybrid ran only on its structures, so a level beside a charge of +3, +2 and +1 isn't settled here either.", "As the Fermi level rises through the gap, the defect's charge seems to go from +3 to +2, then +1, then 0, then −1. (+3/+2) isn't settled, and came out 2.06 eV above the valence-band top and 1.37 eV below the conduction-band bottom. (+2/+1) isn't settled, and came out 2.19 eV above the valence-band top and 1.24 eV below the conduction-band bottom. (+1/0) isn't settled, and came out 2.73 eV above the valence-band top and 0.70 eV below the conduction-band bottom. (0/−1) lies 3.06 eV above the valence-band top and 0.37 eV below the conduction-band bottom.", "Counting from the valence-band top, the study from r²SCAN's energies, in the same gap, has (+3/+2) at 2.12 eV; (+2/+1) at 2.28 eV; (+1/0) at 2.70 eV; (0/−1) at 3.06 eV. Not all of that study's levels are settled.", "At a charge of +3, it has 4 S at 2.19 to 2.22 Å. At a charge of +2, with one unpaired electron and 40% of the atoms' spin on one Al, it has 5 S at 2.26 to 2.73 Å and 1 Zn at 2.74 Å, and one Zn atom has moved 1.6 Å away from it. At a charge of +1, it has 5 S at 2.29 to 2.78 Å and 1 Zn at 2.67 Å, and one Zn atom has moved 1.5 Å away from it. At a charge of 0, with one unpaired electron, it has 3 S at 2.29 to 2.39 Å and 1 Zn at 2.71 Å, and one Zn atom has moved 1.8 Å away from it. At a charge of −1, it has 3 S at 2.29 to 2.38 Å and 1 Zn at 2.59 Å, and one Zn atom has moved 1.8 Å away from it.", "HSE06 often makes so wide a gap too narrow, by a few tenths of an eV or, in the widest, by over 2 eV, so levels may lie further from one edge or both than is given, and one just inside the true gap may be missed."]}, "run_times": {"this_property": ["Our DFT code, r²SCAN single point (14 atoms, 4×4×4 k-mesh): 5 s on 4 vCPUs (Intel Xeon).", "Our DFT code, HSE06 single point with band energies (14 atoms, 4×4×4 k-mesh, bands at 1 k-point): 45 s on 16 vCPUs (Intel Xeon).", "Our DFT code, r²SCAN single point with band energies (14 atoms, 4×4×4 k-mesh, bands at 4 k-points): 5 s on 4 vCPUs (Intel Xeon).", "Our DFT code, r²SCAN DFPT Γ-point phonons, permittivity and Born charges with their ground state (14 atoms, 4×4×4 k-mesh, further k-points of its own for the field's response): 23 s on 16 vCPUs (Intel Xeon).", "pydefect, finite-size charge corrections, 20 runs: 2 to 3 s each on 4 vCPUs, summing to 52 s.", "Its runs, timed or not, include those on the perfect crystal, and the semilocal search for the defect's structures."]}}